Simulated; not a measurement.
{"formula": "Rb2Zn2AsP", "space_group": "P-6m2", "property": "point defect", "of": {"defect": "Rb vacancy"}, "method": {"name": "HSE06 supercell at one k-point, with the atoms held where r²SCAN+rVV10 left them after a search in PBEsol, and corrected for its size", "program": "VASP 6.6.1, with our DFT code for the band gap and the permittivities, and pydefect 0.10.1 for the correction"}, "notes": ["Charges from +1 to −1 were calculated, in a supercell of 54 atoms whose images lie 10.8 Å apart. There, at one mean-value k-point, away from Γ, VASP relaxed five defect structures with PBEsol, and then, with r²SCAN+rVV10, the best at each charge that the defect held. A relaxation stops, often at its first step in the second functional, once it is predicted to gain under 4 meV more in the first or 8 meV in the second, and that gain is counted. One that runs out of steps may have up to 50 meV left. The size correction (after Kumagai and Oba) uses a static permittivity of 6.7 to 13.0 by axis.", "A shallow level's depth isn't the hybrid's own, since the model takes its mass and permittivity from the study in r²SCAN."], "caution": "Some of these results are doubtful; see the notes after them.", "values": {"host_band_gap_eV": 1.18, "stable_charges": [0, -1], "transition_levels": [{"charges": "0/-1", "above_valence_band_eV": 0.05, "below_conduction_band_eV": 1.13, "kind": "shallow acceptor"}]}, "structure": {"cell": {"a": 4.144, "c": 10.777}, "sites": [["Rb", "2g", 0, 0, 0.2472], ["Zn", "1c", "1/3", "2/3", 0], ["Zn", "1f", "2/3", "1/3", 0.5], ["As", "1d", "1/3", "2/3", 0.5], ["P", "1e", "2/3", "1/3", 0]], "relaxed_in": "r²SCAN+rVV10", "starting_structure": "a calculated one from the Open Quantum Materials Database"}, "ground_state": {"method": "r²SCAN+rVV10", "program": "our DFT code", "energy_above_hull_meV_per_atom": 7, "magnetic_order": "none"}, "notes_on_the_results": {"notes": ["VASP then ran HSE06 on two of the defect's structures and on the perfect cell, with the atoms held. Those are the states that were stable in r²SCAN or might become so, and the hybrid hasn't tested any other charge. The valence-band top is the perfect cell's highest level, moved by r²SCAN's step from its k-point to the true top, and the gap of 1.2 eV is HSE06's by our DFT code.", "As the Fermi level rises through the gap, the defect's charge goes from 0 to −1. (0/−1) is shallow: no deeper state of its hole was found, and a hydrogen-like model with a calculated band mass of 0.38 free-electron masses binds it by roughly 0.047 eV. No positive state was found to be stable in the gap.", "Counting from the valence-band top, the study from r²SCAN+rVV10's energies, in the same gap, has (0/−1) shallow, about 0.047 eV from the valence-band top by a hydrogen-like model.", "At a charge of −1, its 6 nearest Zn (at first 3.58 to 3.63 Å away) move by under 0.05 Å on average, its 3 nearest P (at first 3.58 Å away) move about 0.1 Å outwards, its 3 nearest As (at first 3.63 Å away) move about 0.1 Å outwards, and its 6 nearest Rb (at first 4.14 Å away) move about 0.15 Å inwards.", "In HSE06 some of the charge is in a band at a charge of 0, so that state is left out.", "These further numbers aren't settled. A state at a charge of 0 isn't counted, since some of the charge is in a band. If it is counted, then by HSE06's own states, at 0 and −1, (0/−1) lies 0.02 eV above the valence-band top. The energy of so spread a hole depends on the cell. At its one k-point, the perfect crystal's highest filled level lies 0.25 eV below the valence-band top, and the hole gains up to 0.09 eV by exchange with itself.", "The remaining notes are on the crystal's structure and ground state.", "At its size, the gap in r²SCAN+rVV10 is typically 20 to 40% too narrow, by our tests, and can be under half the real one."], "on_the_method": {"known_error": "This sort of defect wasn't checked systematically, but donors' levels deeper than 0.1 eV were 0.3 eV from measured ones on average, and anion vacancies' 0.5 eV."}}, "run_times": {"this_property": ["Our DFT code, r²SCAN single point, 2 runs (6 atoms): 12 s (324 k-points) and 13 s (108 k-points) on 4 vCPUs (Intel Xeon).", "Our DFT code, r²SCAN single point with band energies, 3 runs (6 atoms): from 11 s (192 k-points, bands at 3 k-points) to 33 s (192 k-points, bands at 87 k-points) on 4 vCPUs (Intel Xeon), summing to 56 s.", "Our DFT code, HSE06 single point with band energies (6 atoms, 147 k-points, bands at 1 k-point): 38 s on 16 vCPUs (Intel Xeon).", "Our DFT code, r²SCAN DFPT Γ-point phonons, permittivity and Born charges with their ground state (6 atoms, 192 k-points, 3,200-point k-mesh for the density and further k-points of its own for the field's response): 1.7 min on 16 vCPUs (Intel Xeon).", "pydefect, finite-size charge corrections, 5 runs: 2 to 3 s each on 4 vCPUs (AMD EPYC), summing to 11 s.", "Its runs, timed or not, include those on the perfect crystal, and the semilocal search for the defect's structures."]}}